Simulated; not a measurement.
{"formula": "CaPuO2I", "space_group": "P2_1/m", "property": "magnetic ground state among collinear orders", "method": {"name": "r²SCAN", "program": "dft", "known_error": "On compounds of Ce, Yb and the actinides in our tests, it told rightly whether a magnet has a net moment or is an antiferromagnet in 29 of 41, and gave moments to 30 of 43 that have no magnetic order."}, "notes": ["The moments are spins alone, and a site's is that within a sphere whose radius is about 0.4 of its atom's shortest bond.", "A label such as O1 counts that element's sites, in the structure's order.", "The values with spin–orbit coupling rest on a further run, with no atom moved and the spins started along c. All the others leave it out. A small change in an actinide's spin doesn't show that the coupling matters little.", "A partly filled 5f shell has several states in r²SCAN, and a calculation can end in one that is up to 0.1 eV per atom above the lowest, with another gap and another ranking of the magnetic orders.", "The moments on plutonium are the spins alone, without the orbital moment, which opposes the spin and is usually as large or larger. The real moments on plutonium, and their order, may be quite different, or they may vanish. With five 5f electrons plutonium's real moment is about 1 μB at most, and with six it is zero, so a larger spin here doesn't mean a larger real moment.", "r²SCAN puts the filled 5f levels of plutonium too high and the empty ones too low, so the real gap may be much wider than r²SCAN's, as it was by 1.5 to 2 eV in our tests of three dioxides.", "With spin–orbit coupling a gap in r²SCAN is usually too narrow, so it needn't be nearer the real one than the gap without."], "caution": "Some of these results are doubtful; see the notes after them.", "values": {"magnetic_order": "antiferromagnetic", "kind_of_order_is_decided_in_this_method": true, "net_moment_μB_per_formula_unit": 0.0, "site_moments_μB": {"Pu": [4.16, -4.16], "O1": [0.04, -0.04]}, "with_spin_orbit": {"sizes_of_spin_moments_μB": {"Pu": 4.0}}, "without_it_on_the_same_k_points": {"sizes_of_spin_moments_μB": {"Pu": 4.16}}, "list_of_orders": [{"order": "the ground state's order (spins opposed in none of the Pu–Pu pairs at 3.65 Å, all at 5.17 Å and all at 6.62 Å)", "energy_meV_per_magnetic_atom": -1.5}, {"order": "spins opposed in none of the Pu–Pu pairs at 3.65 Å, all at 5.17 Å and none at 6.62 Å", "energy_meV_per_magnetic_atom": -1.3}, {"order": "parallel spins", "energy_meV_per_magnetic_atom": 0}, {"order": "spins opposed in none of the Pu–Pu pairs at 3.65 Å, none at 5.17 Å and all at 6.62 Å", "energy_meV_per_magnetic_atom": 0.4}, {"order": "spins opposed in all of the Pu–Pu pairs at 3.65 Å, all at 5.17 Å and all at 6.62 Å", "energy_meV_per_magnetic_atom": 3.6}]}, "structure": {"cell": {"a": 7.09, "b": 4.236, "c": 7.947, "beta": 104.56}, "sites": [["Ca", "2e", 0.1332, 0.25, 0.4075], ["Pu", "2e", 0.1568, 0.25, 0.9059], ["O", "2e", 0.972, 0.25, 0.1085], ["O", "2e", 0.9917, 0.25, 0.6359], ["I", "2e", 0.5332, 0.25, 0.2631]], "relaxed_in": "r²SCAN", "starting_structure": "a calculated one from the Open Quantum Materials Database"}, "ground_state": {"method": "r²SCAN", "program": "dft", "energy_above_hull_meV_per_atom": 6}, "notes_on_the_results": {"notes": ["By their coarse meshes of k-points, the list's energies can be several meV off.", "Spins are parallel out to 4.24 Å, and opposed in all of the Pu–Pu pairs at 5.17 Å and in all at 6.62 Å. The spins form alternating (101) layers, 4.6 Å apart.", "This is the lowest state found from ten collinear starts. The list's distances and energies, per Pu, are from rougher runs with fewer k-points, on the structure relaxed from parallel spins. With the full k-points, and relaxed only where that promised a gain, this state lies 1.5 meV per Pu below parallel spins. Relaxing this order promised next to no gain, so its structure is the one to which the parallel start relaxed. The list leaves out further states, from +3.7 up."]}}